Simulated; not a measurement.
{"formula": "K2Mg(SeO4)2·6H2O", "space_group": "P2_1/c", "property": "relaxed structure and formation energy", "method": {"name": "r²SCAN", "program": "dft", "known_error": "On oxides and halides in our tests, it missed measured formation enthalpies by 0.07 eV per atom and volumes by 1% on average. Its competing phases and elements may have used any of our builds. Put on one zero, their energies agreed within 0.13 meV per atom in nine of ten, but about one magnetic run in fifty ended in another state."}, "notes": ["The hull is built from a list of measured and predicted phases of these elements, in the same method. Most of those were relaxed by a learned potential and then loosely by DFT, which in a few left the potential's cell as it was.", "The formation energy leaves out zero-point energy, which matters with so much hydrogen.", "A label such as H1 counts that element's sites, in the structure's order.", "Our list of phases has no other structure of this formula, so none was compared.", "The gap in r²SCAN is typically 20 to 30% too narrow, by our tests."], "structure": {"cell": {"a": 6.248, "b": 12.329, "c": 9.191, "beta": 103.8}, "sites": [["K", "4e", 0.3367, 0.1626, 0.6367], ["Mg", "2a", 0, 0, 0], ["H", "4e", 0.0029, 0.1884, 0.8599], ["H", "4e", 0.0741, 0.5993, 0.7627], ["H", "4e", 0.097, 0.1224, 0.249], ["H", "4e", 0.3185, 0.0819, 0.2146], ["H", "4e", 0.338, 0.5576, 0.396], ["H", "4e", 0.3399, 0.64, 0.5268], ["Se", "4e", 0.2788, 0.6339, 0.0868], ["O", "4e", 0.0306, 0.113, 0.8345], ["O", "4e", 0.0349, 0.6746, 0.1069], ["O", "4e", 0.1684, 0.1064, 0.1675], ["O", "4e", 0.2543, 0.5714, 0.9262], ["O", "4e", 0.2899, 0.5675, 0.4893], ["O", "4e", 0.3926, 0.5499, 0.2232], ["O", "4e", 0.4457, 0.7388, 0.0951]], "relaxed_in": "r²SCAN", "before_relaxation": {"source": "a measured one from the Crystallography Open Database", "space_group": "P2_1/c", "cell": {"a": 6.251, "b": 12.421, "c": 9.264, "beta": 104.29}, "sites": [["K", "4e", 0.3371, 0.1596, 0.6359], ["Mg", "2a", 0, 0, 0], ["H", "4e", 0.017, 0.163, 0.855], ["H", "4e", 0.04, 0.6, 0.743], ["H", "4e", 0.114, 0.118, 0.222], ["H", "4e", 0.287, 0.086, 0.2], ["H", "4e", 0.329, 0.56, 0.424], ["H", "4e", 0.342, 0.625, 0.519], ["Se", "4e", 0.2736, 0.6353, 0.0873], ["O", "4e", 0.0327, 0.1112, 0.8367], ["O", "4e", 0.033, 0.6765, 0.1077], ["O", "4e", 0.1677, 0.1058, 0.1659], ["O", "4e", 0.2458, 0.5743, 0.9289], ["O", "4e", 0.2905, 0.5674, 0.4909], ["O", "4e", 0.3873, 0.552, 0.221], ["O", "4e", 0.4411, 0.7378, 0.0953]]}}, "values": {"formation_energy_eV_per_atom": -1.28, "energy_above_hull_meV_per_atom": 0, "cohesive_energy_eV_per_atom": 3.74, "band_gap_eV": 4.95, "gap_is_direct": true, "least_direct_gap_eV": 4.95, "density_g_per_cm3": 2.4, "volume_Å3_per_atom": 11.09, "magnetic_order": "none", "dimensions_of_bonding": 3, "is_polar": false, "nearest_neighbours_Å": {"H–O": 0.98, "Se–O": 1.64, "Mg–O": 2.02, "K–O": 2.74}, "neighbours": {"K": "8 O (7 at 2.74 to 3.07 and 1 at 3.44 Å) [2 more O at 3.77 to 3.85 Å]", "Mg": "6 O (2 at 2.02, 2 at 2.10 and 2 at 2.11 Å) [MgO₆ octahedron]", "H1, H2, H5 and H6": "1 O at 0.98 to 0.99 Å, facing 1 O at 1.68 to 1.74 Å (O–H···O 173 to 178°)", "H3 and H4": "1 O at 0.98 Å, facing 1 O at 1.80 to 1.84 Å (O–H···O 170 to 171°)", "Se": "4 O (1 at 1.64, 2 at 1.65 and 1 at 1.66 Å) [SeO₄ tetrahedron]", "O1 and O3": "2 H at 0.98 to 0.99 Å (105 to 107° apart), 1 Mg at 2.10 to 2.11 Å and 1 K at 3.00 to 3.07 Å", "O2 and O6": "1 Se at 1.65 to 1.66 Å and 1 K at 2.74 to 2.82 Å", "O4": "1 Se at 1.64 Å and 2 K at 2.97 and 3.44 Å", "O5": "2 H at 0.98 Å (106° apart) and 1 Mg at 2.02 Å", "O7": "1 Se at 1.65 Å and 2 K at 2.79 and 2.94 Å"}, "shortest_distances_of_other_pairs_Å": {"K–Se": 3.53}, "lowest_mixture_of_other_formulas": [{"formula": "MgSeO4·5H2O", "space_group": "P-1", "share_of_atoms": 0.677, "formation_energy_eV_per_atom": -1.21, "structure_is_by_analogy": true}, {"formula": "K2SeO4", "space_group": "Pnma", "share_of_atoms": 0.226, "formation_energy_eV_per_atom": -1.55, "structure_is_from": "the Materials Project"}, {"formula": "H2O", "space_group": "Cmc2_1", "share_of_atoms": 0.097, "formation_energy_eV_per_atom": -1.045, "structure_is_from": "the Materials Project"}], "energy_above_that_mixture_meV_per_atom": -10}, "measured": ["Measured at 295 K: a = 6.251 Å, b = 12.421 Å, c = 9.264 Å and β = 104.29° (Zeitschrift für Kristallographie - New Crystal Structures, 2009; COD 8103018). The relaxed volume is 1.4% smaller. In the measured cell, the relaxed fractional coordinates put every atom but H within 0.08 Å of its measured place, and every H within 0.34 Å. A measured place of H is often rough, above all where it was found with X-rays, which hardly see H and put it too near the atom that it is bonded to.", "Measured: density 2.3645 g/cm³ (293 K).", "Measured: density 2.36 g/cm³."], "notes_on_the_results": {"notes": ["DFT reaches this structure both by itself and after a learned potential has taken the relaxation's first steps. No distortion of lower symmetry was looked for, except any that an order of spins or orbitals brings, so the crystal may be unstable against one.", "The formation energy is relative to bcc K, hcp Mg, H₂ molecules, trigonal Se and O₂ molecules.", "The relaxed crystal is itself among the listed phases, one from the Materials Project, and the Materials Project or the COD lists a sample in its space group.", "No moments survive from a start with parallel spins.", "The band gap is direct, at Γ."]}, "run_times": {"relaxation_and_ground_state": ["The learned potential PET-MAD, first guess at the structure, which DFT may not use (62 atoms): 41 s on 4 vCPUs (AMD EPYC).", "r²SCAN single point, 3 runs (62 atoms): from 16 s to 23 s (both of those: 12 k-points, spin-polarised) on 16 vCPUs (AMD EPYC), summing to 60 s.", "r²SCAN relaxation, 2 runs (62 atoms, 12 k-points): 19 s (5 steps) and 23 s (8 steps) on 16 vCPUs (AMD EPYC).", "r²SCAN single point with band energies, 2 runs (62 atoms, 12 k-points): 16 s (bands at 22 k-points) and 30 s (bands at 69 k-points) on 16 vCPUs (AMD EPYC).", "Together these used 42 vCPU-minutes."]}}